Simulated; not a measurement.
{"material": "amorphous B₂O₃ on monolayer MoTe₂", "family": "amorphous insulators on monolayer channels", "design": {"channel": "MoTe2", "host": "B", "guest": null, "share": 0.3, "nitrogen": 0}, "what": "one periodic stack of amorphous B₂O₃ and monolayer MoTe₂, with two interfaces", "formula": "Mo12B72H8O112Te24", "method": "A stack is periodic, with one perfect trigonal prismatic sheet of 12 formula units between the two faces of a film of the insulator. The film was melted and quenched alone by the learned potential PET-MAD, with every mass set to 25 u, and four hydrogens on each face, which extra anions balance (two H₂O in an oxide). Restraints kept it within 21 Å, the anions apart, and each hydrogen on an anion near its face. That potential, with D3's dispersion, laid the sheet on the film and set the stack's height. Then r²SCAN+rVV10 relaxed its atoms for up to about eight steps at Γ, and r²SCAN at one other k-point lined up the sheet and the film's middle by the potentials at their atoms. The insulator's edges are medians over 6 cells of the glass alone, which PET-MAD quenched and r²SCAN relaxed. They are from PBE0 with 1/ε∞ of exact exchange, in one snapshot of PET-MAD's zero-point and 300 K vibrations. The sheet is cut from the 2H crystal, as r²SCAN+rVV10 relaxes that. Its edges are the free sheet's in HSE06, each moved as spin–orbit coupling moves r²SCAN's. The code is our DFT code, but for the crystal, the spin–orbit shifts and the glass's ε∞, which are VASP's.", "check_against_measurements": {"summary": "This method failed its check, against 20 barriers for holes by photoemission on MoS₂ and WS₂ of one or more layers. A change of insulator was 1.31 eV off (root mean square), where 0.5 was allowed and predicting no change gives 1.28. The values were 1.0 eV off, and the worst, one each of TiO₂ and ZnO, 2.5 eV. Three changes of channel on silica were 0.95 eV off, against 0.57. Six conduction edges by internal photoemission were from 0.4 eV too low to 1.4 eV too high. These figures are from before hydrogen was tethered to the anions in the melt. The channel's gap, which the barrier for electrons subtracts, is unchecked, as are the density, the permittivity and the bonds.", "properties": {}}, "caveats": ["The barriers rest on the dipoles of the film's faces, which the potential and the assumed amount of hydrogen set, and the standard errors leave that out. The potential feels no long-range field, and nothing keeps a film unpolarised. So a stack's barriers are for the film's middle, between faces whose own can differ by 2 eV. An insulator that is grown on a sheet may meet it quite differently, and its screening of the sheet's gap isn't included.", "A stack has a gap if r²SCAN gives it over 0.3 eV at its one k-point. The others are averaged in, and the mean is unsound if they are the majority.", "By our own rule, a cell is partly crystallised if its cations' strongest Bragg peak is over half a perfect crystal's. Glassy ones have 0.15 to 0.4 of it, and some lie between.", "The hybrid's gaps of these glasses can miss those of real films by about 2 eV either way. Silica's is 9.9 eV against a measured 8.9 (Afanas'ev and Stesmans, 2000).", "The quick quench leaves defects in some films, such as molecules of water, or silicon with under four anions."], "this_stack": {"electron_barrier_ev": 3.219, "hole_barrier_ev": 5.792, "r2scan_gap_at_one_k_point_ev": 1.532}, "mean_of_all_stacks": {"electron_barrier_ev": 3.037, "hole_barrier_ev": 5.974, "percent_with_a_gap": 100.0}, "partly_crystallised": false, "strongest_bragg_peak_of_the_cations": 0.116, "closest_pair_across_without_hydrogen": {"atoms": "Te–B", "angstrom": 3.35}, "hydrogens_on_no_anion": 0, "quench_ps": 15.3, "structure_from_learned_potential": {"lattice_angstrom": [[12.271, 0.0, 0.0], [-6.135, 10.627, 0.0], [0.0, 0.0, 28.211]], "sites_fractional": [["Mo", 0.1624, 0.6595, 0.057], ["Te", 0.8297, 0.3256, 0.9936], ["Te", 0.8294, 0.3256, 0.1217], ["Mo", 0.3302, 0.9935, 0.0573], ["Te", 0.9955, 0.6587, 0.9936], ["Te", 0.9967, 0.6589, 0.1213], ["Mo", 0.1626, 0.1604, 0.058], ["Te", 0.8303, 0.8265, 0.9936], ["Te", 0.8297, 0.8265, 0.1216], ["Mo", 0.3296, 0.4929, 0.0577], ["Te", 0.9964, 0.1594, 0.9935], ["Te", 0.9957, 0.1594, 0.1218], ["Mo", 0.4962, 0.826, 0.057], ["Te", 0.1624, 0.4918, 0.994], ["Te", 0.1623, 0.4926, 0.1211], ["Mo", 0.4961, 0.3272, 0.0577], ["Te", 0.162, 0.9929, 0.9949], ["Te", 0.1627, 0.9926, 0.121], ["Mo", 0.6636, 0.6606, 0.0576], ["Te", 0.329, 0.326, 0.9939], ["Te", 0.3296, 0.3266, 0.1216], ["Mo", 0.8308, 0.9931, 0.0576], ["Te", 0.4962, 0.6589, 0.9938], ["Te", 0.4963, 0.6603, 0.1213], ["Mo", 0.6637, 0.1599, 0.0577], ["Te", 0.3293, 0.8264, 0.9933], ["Te", 0.3302, 0.8259, 0.1202], ["Mo", 0.8302, 0.4923, 0.0577], ["Te", 0.4976, 0.1609, 0.9943], ["Te", 0.4969, 0.161, 0.1208], ["Mo", 0.9955, 0.825, 0.0577], ["Te", 0.6634, 0.4933, 0.994], ["Te", 0.6634, 0.4934, 0.1212], ["Mo", 0.9954, 0.3252, 0.0577], ["Te", 0.6636, 0.9925, 0.9943], ["Te", 0.663, 0.9921, 0.1209], ["O", 0.5081, 0.9622, 0.7789], ["B", 0.026, 0.5233, 0.719], ["O", 0.8183, 0.4746, 0.4417], ["O", 0.2124, 0.4143, 0.6595], ["O", 0.9047, 0.4787, 0.7309], ["O", 0.9477, 0.8822, 0.3559], ["O", 0.7025, 0.5538, 0.2836], ["B", 0.4537, 0.8476, 0.756], ["B", 0.7615, 0.6549, 0.3124], ["O", 0.8374, 0.5555, 0.5193], ["O", 0.3311, 0.9304, 0.6194], ["O", 0.4603, 0.4747, 0.4522], ["O", 0.6114, 0.8486, 0.4364], ["O", 0.5105, 0.6723, 0.6397], ["O", 0.1568, 0.9283, 0.504], ["O", 0.2847, 0.6414, 0.2417], ["O", 0.4582, 0.6144, 0.7867], ["O", 0.0485, 0.5135, 0.5445], ["B", 0.423, 0.2169, 0.4264], ["B", 0.9309, 0.4756, 0.4419], ["O", 0.8551, 0.9407, 0.5897], ["O", 0.448, 0.7178, 0.2989], ["O", 0.1091, 0.9376, 0.8705], ["O", 0.135, 0.7269, 0.5225], ["B", 0.6495, 0.0864, 0.6193], ["O", 0.309, 0.5167, 0.4827], ["B", 0.9552, 0.9249, 0.6015], ["B", 0.1518, 0.8284, 0.4038], ["B", 0.1575, 0.1719, 0.4936], ["B", 0.8969, 0.1409, 0.3751], ["O", 0.0679, 0.4163, 0.801], ["O", 0.8605, 0.8116, 0.7951], ["O", 0.4951, 0.0106, 0.8879], ["B", 0.5121, 0.0723, 0.4394], ["O", 0.7669, 0.9246, 0.2584], ["O", 0.1309, 0.8689, 0.2987], ["O", 0.2471, 0.0683, 0.6219], ["B", 0.3146, 0.131, 0.2756], ["B", 0.3112, 0.0673, 0.7345], ["O", 0.584, 0.5151, 0.7847], ["O", 0.8807, 0.0178, 0.6904], ["B", 0.4001, 0.7332, 0.2574], ["O", 0.3274, 0.7863, 0.7497], ["B", 0.0143, 0.6, 0.268], ["O", 0.8257, 0.9799, 0.7732], ["B", 0.6119, 0.6539, 0.6402], ["O", 0.3003, 0.0823, 0.2309], ["B", 0.2164, 0.0462, 0.8785], ["O", 0.646, 0.8818, 0.613], ["O", 0.0426, 0.9948, 0.7263], ["B", 0.8088, 0.5118, 0.5652], ["B", 0.6165, 0.0594, 0.8832], ["O", 0.4701, 0.8382, 0.2309], ["O", 0.2395, 0.909, 0.3718], ["O", 0.8986, 0.296, 0.5384], ["O", 0.7586, 0.1687, 0.5972], ["O", 0.1267, 0.2146, 0.2627], ["O", 0.3177, 0.2117, 0.4073], ["B", 0.6514, 0.4832, 0.6259], ["O", 0.7836, 0.1358, 0.3756], ["B", 0.6672, 0.6091, 0.7553], ["B", 0.241, 0.6758, 0.7289], ["B", 0.488, 0.2669, 0.6333], ["O", 0.9896, 0.9302, 0.648], ["B", 0.3944, 0.6622, 0.3413], ["B", 0.9956, 0.0075, 0.3621], ["B", 0.5528, 0.4443, 0.4521], ["B", 0.7741, 0.5177, 0.477], ["O", 0.304, 0.1713, 0.7223], ["O", 0.4243, 0.0753, 0.8199], ["B", 0.1305, 0.8151, 0.2569], ["O", 0.276, 0.3917, 0.3099], ["O", 0.1229, 0.1166, 0.4494], ["B", 0.4124, 0.0425, 0.8659], ["O", 0.1957, 0.2862, 0.7245], ["O", 0.5861, 0.8823, 0.5154], ["O", 0.5831, 0.0858, 0.4002], ["B", 0.015, 0.3375, 0.4217], ["O", 0.0274, 0.701, 0.2442], ["O", 0.4261, 0.0751, 0.7378], ["B", 0.2096, 0.3965, 0.4775], ["O", 0.4088, 0.442, 0.8364], ["B", 0.4352, 0.9177, 0.6135], ["B", 0.0839, 0.9115, 0.7366], ["O", 0.6678, 0.5256, 0.4711], ["O", 0.0595, 0.4547, 0.69], ["O", 0.8499, 0.3608, 0.8718], ["O", 0.0893, 0.717, 0.8703], ["B", 0.4542, 0.0355, 0.7785], ["O", 0.7853, 0.6286, 0.7484], ["O", 0.9725, 0.4769, 0.2524], ["O", 0.1172, 0.6387, 0.7354], ["B", 0.4834, 0.5232, 0.8022], ["B", 0.5374, 0.7011, 0.7537], ["O", 0.942, 0.9988, 0.8406], ["B", 0.2148, 0.4552, 0.3192], ["B", 0.5246, 0.967, 0.2316], ["B", 0.2699, 0.1883, 0.631], ["B", 0.0461, 0.484, 0.292], ["O", 0.3234, 0.0435, 0.8934], ["B", 0.5684, 0.7975, 0.4809], ["O", 0.6478, 0.0472, 0.2367], ["B", 0.8816, 0.7441, 0.7612], ["O", 0.2327, 0.8634, 0.2271], ["B", 0.2307, 0.2094, 0.7458], ["B", 0.8305, 0.0364, 0.7316], ["B", 0.7891, 0.187, 0.5505], ["B", 0.239, 0.2821, 0.2853], ["O", 0.7842, 0.3344, 0.7909], ["O", 0.0333, 0.5664, 0.4648], ["B", 0.6598, 0.0484, 0.38], ["O", 0.0924, 0.4084, 0.303], ["O", 0.7204, 0.1069, 0.515], ["B", 0.6086, 0.0018, 0.5045], ["O", 0.9132, 0.5394, 0.825], ["B", 0.196, 0.3041, 0.6754], ["O", 0.4512, 0.0213, 0.2229], ["B", 0.7441, 0.8598, 0.6109], ["B", 0.1023, 0.9722, 0.5349], ["B", 0.8794, 0.9314, 0.8019], ["O", 0.0257, 0.7601, 0.3936], ["O", 0.5208, 0.6738, 0.4904], ["O", 0.2171, 0.1583, 0.8752], ["O", 0.4284, 0.8076, 0.6269], ["O", 0.4623, 0.7089, 0.3818], ["B", 0.329, 0.9871, 0.227], ["B", 0.4329, 0.5568, 0.4749], ["O", 0.134, 0.2809, 0.8457], ["O", 0.1089, 0.3852, 0.4538], ["O", 0.5943, 0.5375, 0.6499], ["O", 0.6346, 0.6905, 0.7349], ["B", 0.9685, 0.9809, 0.6871], ["O", 0.9989, 0.7875, 0.7428], ["O", 0.2128, 0.2987, 0.4995], ["B", 0.1594, 0.8219, 0.4916], ["O", 0.6477, 0.0799, 0.6677], ["B", 0.231, 0.9485, 0.3282], ["O", 0.731, 0.108, 0.8819], ["O", 0.7418, 0.548, 0.5929], ["B", 0.3466, 0.0475, 0.6252], ["B", 0.1903, 0.1398, 0.4086], ["B", 0.8114, 0.3619, 0.7433], ["O", 0.3899, 0.2898, 0.6279], ["O", 0.7872, 0.1183, 0.7318], ["O", 0.5188, 0.0128, 0.4794], ["O", 0.6097, 0.3584, 0.6329], ["O", 0.7296, 0.7492, 0.6287], ["O", 0.2082, 0.952, 0.7428], ["B", 0.5283, 0.7875, 0.6265], ["B", 0.7268, 0.1581, 0.702], ["O", 0.858, 0.6679, 0.3393], ["O", 0.5422, 0.0142, 0.5936], ["O", 0.2744, 0.5632, 0.3447], ["O", 0.3225, 0.0634, 0.3133], ["O", 0.0023, 0.241, 0.3932], ["O", 0.9069, 0.0424, 0.3575], ["B", 0.0717, 0.6019, 0.5105], ["B", 0.0052, 0.628, 0.8483], ["O", 0.2764, 0.6033, 0.7033], ["O", 0.8495, 0.4336, 0.5812], ["B", 0.1836, 0.2034, 0.8367], ["B", 0.8498, 0.4067, 0.8285], ["B", 0.9334, 0.413, 0.5551], ["O", 0.1232, 0.0871, 0.3676], ["O", 0.531, 0.8041, 0.742], ["O", 0.1955, 0.8169, 0.4461], ["O", 0.4244, 0.1098, 0.4373], ["O", 0.6076, 0.9267, 0.3619], ["O", 0.0722, 0.5998, 0.311], ["B", 0.184, 0.4925, 0.6844], ["B", 0.56, 0.8266, 0.3924], ["B", 0.1013, 0.3495, 0.821], ["O", 0.0188, 0.8984, 0.5682], ["O", 0.1751, 0.2076, 0.6454], ["B", 0.9486, 0.7736, 0.3627], ["O", 0.1345, 0.0976, 0.5323], ["O", 0.7193, 0.7431, 0.3128], ["O", 0.4628, 0.1458, 0.6367], ["O", 0.5292, 0.3298, 0.4357], ["O", 0.9356, 0.3838, 0.4161], ["O", 0.3258, 0.2442, 0.2834], ["O", 0.2098, 0.1785, 0.793], ["B", 0.7443, 0.8399, 0.2866], ["O", 0.741, 0.2741, 0.71], ["H", 0.6312, 0.5491, 0.2674], ["H", 0.26, 0.6697, 0.2139], ["H", 0.6965, 0.0053, 0.244], ["H", 0.0724, 0.2495, 0.2675], ["H", 0.9833, 0.9593, 0.8569], ["H", 0.1098, 0.857, 0.8722], ["H", 0.812, 0.2693, 0.8734], ["H", 0.4405, 0.3882, 0.8467]]}, "structure_after_r2scan": {"lattice_angstrom": [[12.271, 0.0, 0.0], [-6.135, 10.627, 0.0], [0.0, 0.0, 28.211]], "sites_fractional": [["Mo", 0.1427, 0.6608, 0.0521], ["Te", 0.8088, 0.3253, 0.9883], ["Te", 0.8098, 0.3252, 0.1172], ["Mo", 0.3118, 0.9914, 0.0527], ["Te", 0.9751, 0.658, 0.9883], ["Te", 0.9759, 0.6577, 0.1167], ["Mo", 0.1429, 0.1613, 0.0527], ["Te", 0.8103, 0.8251, 0.9881], ["Te", 0.8091, 0.8248, 0.1168], ["Mo", 0.3111, 0.491, 0.0519], ["Te", 0.9768, 0.1586, 0.9879], ["Te", 0.9761, 0.1587, 0.1168], ["Mo", 0.4729, 0.8223, 0.0519], ["Te", 0.1419, 0.4914, 0.989], ["Te", 0.1427, 0.4917, 0.1149], ["Mo", 0.4738, 0.3245, 0.0528], ["Te", 0.1425, 0.9917, 0.9907], ["Te", 0.1432, 0.992, 0.1157], ["Mo", 0.6434, 0.661, 0.0523], ["Te", 0.3093, 0.3243, 0.9881], ["Te", 0.309, 0.3257, 0.117], ["Mo", 0.8127, 0.9917, 0.0523], ["Te", 0.4762, 0.6584, 0.988], ["Te", 0.4757, 0.658, 0.1159], ["Mo", 0.6437, 0.1615, 0.0527], ["Te", 0.309, 0.8253, 0.9877], ["Te", 0.3098, 0.8245, 0.1166], ["Mo", 0.8112, 0.4913, 0.0527], ["Te", 0.4769, 0.1603, 0.9892], ["Te", 0.4767, 0.1593, 0.1164], ["Mo", 0.9734, 0.8222, 0.0528], ["Te", 0.6427, 0.4917, 0.9896], ["Te", 0.6431, 0.4928, 0.1158], ["Mo", 0.9731, 0.3223, 0.0522], ["Te", 0.643, 0.9916, 0.9899], ["Te", 0.6425, 0.9907, 0.1148], ["O", 0.5088, 0.9555, 0.7685], ["B", 0.0144, 0.5155, 0.7246], ["O", 0.8417, 0.5077, 0.4196], ["O", 0.1838, 0.3895, 0.663], ["O", 0.8957, 0.4755, 0.7394], ["O", 0.9389, 0.8815, 0.3501], ["O", 0.7179, 0.5047, 0.3035], ["B", 0.4504, 0.8348, 0.7509], ["B", 0.7874, 0.6292, 0.3104], ["O", 0.8279, 0.5587, 0.4989], ["O", 0.3216, 0.923, 0.6221], ["O", 0.4546, 0.4663, 0.4568], ["O", 0.6237, 0.8641, 0.4475], ["O", 0.4964, 0.6638, 0.6403], ["O", 0.1515, 0.9466, 0.5051], ["O", 0.3452, 0.6345, 0.2443], ["O", 0.4362, 0.6085, 0.7911], ["O", 0.0279, 0.5166, 0.533], ["B", 0.418, 0.2081, 0.4384], ["B", 0.9542, 0.5092, 0.4255], ["O", 0.8409, 0.9393, 0.5949], ["O", 0.4781, 0.7668, 0.3053], ["O", 0.1118, 0.9109, 0.8644], ["O", 0.1152, 0.7369, 0.519], ["B", 0.636, 0.0908, 0.6239], ["O", 0.3157, 0.5298, 0.4832], ["B", 0.9413, 0.9217, 0.6033], ["B", 0.1761, 0.8627, 0.4029], ["B", 0.1471, 0.1911, 0.5008], ["B", 0.9126, 0.1539, 0.3856], ["O", 0.0973, 0.4214, 0.7989], ["O", 0.8177, 0.8222, 0.7911], ["O", 0.5057, 0.0206, 0.8807], ["B", 0.5186, 0.0784, 0.4588], ["O", 0.8279, 0.9264, 0.2636], ["O", 0.1641, 0.9091, 0.2995], ["O", 0.2267, 0.0509, 0.6223], ["B", 0.3588, 0.1658, 0.2743], ["B", 0.2847, 0.0384, 0.733], ["O", 0.5552, 0.5054, 0.8036], ["O", 0.8804, 0.0161, 0.6908], ["B", 0.4432, 0.7484, 0.2583], ["O", 0.3231, 0.7738, 0.748], ["B", 0.0681, 0.6413, 0.2662], ["O", 0.8571, 0.0302, 0.7752], ["B", 0.5944, 0.6418, 0.6341], ["O", 0.3763, 0.1159, 0.2342], ["B", 0.2101, 0.0259, 0.8747], ["O", 0.64, 0.8821, 0.6279], ["O", 0.0185, 0.964, 0.7292], ["B", 0.7853, 0.5168, 0.544], ["B", 0.6174, 0.0393, 0.8705], ["O", 0.5083, 0.8422, 0.2269], ["O", 0.2705, 0.9443, 0.3734], ["O", 0.8877, 0.2969, 0.5417], ["O", 0.7438, 0.1808, 0.6025], ["O", 0.1497, 0.2145, 0.284], ["O", 0.3068, 0.1924, 0.4217], ["B", 0.6202, 0.4761, 0.6], ["O", 0.806, 0.1547, 0.3988], ["B", 0.6404, 0.5867, 0.7712], ["B", 0.2316, 0.6618, 0.7303], ["B", 0.4597, 0.2589, 0.6132], ["O", 0.9742, 0.9131, 0.649], ["B", 0.4243, 0.6971, 0.3451], ["B", 0.9909, 0.0017, 0.3682], ["B", 0.5506, 0.4449, 0.446], ["B", 0.7801, 0.5345, 0.4537], ["O", 0.276, 0.1419, 0.7211], ["O", 0.4171, 0.0595, 0.8111], ["B", 0.1817, 0.8538, 0.2608], ["O", 0.3162, 0.4207, 0.3081], ["O", 0.1096, 0.1385, 0.4564], ["B", 0.4148, 0.0391, 0.8584], ["O", 0.1667, 0.2563, 0.726], ["O", 0.5815, 0.8672, 0.527], ["O", 0.6115, 0.1192, 0.4255], ["B", 0.0382, 0.3669, 0.4137], ["O", 0.0802, 0.7432, 0.2438], ["O", 0.3986, 0.0437, 0.7294], ["B", 0.2086, 0.414, 0.4799], ["O", 0.3634, 0.4416, 0.8454], ["B", 0.4273, 0.9123, 0.6191], ["B", 0.0608, 0.887, 0.747], ["O", 0.673, 0.5392, 0.4442], ["O", 0.0395, 0.4392, 0.6963], ["O", 0.8919, 0.3106, 0.8694], ["O", 0.1295, 0.7073, 0.8594], ["B", 0.4429, 0.0183, 0.7696], ["O", 0.7628, 0.6146, 0.7723], ["O", 0.0112, 0.5141, 0.2542], ["O", 0.1097, 0.6325, 0.7374], ["B", 0.4508, 0.5168, 0.8133], ["B", 0.5174, 0.6779, 0.7552], ["O", 0.971, 0.0006, 0.8347], ["B", 0.2555, 0.4851, 0.3173], ["B", 0.577, 0.9718, 0.2328], ["B", 0.2433, 0.1701, 0.6283], ["B", 0.0931, 0.5208, 0.2904], ["O", 0.3267, 0.0408, 0.886], ["B", 0.5755, 0.7964, 0.4887], ["O", 0.7, 0.0394, 0.2419], ["B", 0.8535, 0.7385, 0.7762], ["O", 0.2967, 0.8953, 0.2403], ["B", 0.206, 0.1812, 0.7465], ["B", 0.8434, 0.0578, 0.7298], ["B", 0.7815, 0.1885, 0.5566], ["B", 0.2728, 0.3039, 0.2886], ["O", 0.7941, 0.317, 0.7975], ["O", 0.0443, 0.5933, 0.4549], ["B", 0.6793, 0.0768, 0.4012], ["O", 0.1332, 0.4397, 0.3012], ["O", 0.7209, 0.092, 0.5254], ["B", 0.6046, 0.9889, 0.518], ["O", 0.9318, 0.506, 0.839], ["B", 0.1675, 0.2784, 0.6776], ["O", 0.5154, 0.0398, 0.2277], ["B", 0.7324, 0.8561, 0.617], ["B", 0.0951, 0.9863, 0.5368], ["B", 0.8834, 0.9506, 0.7993], ["O", 0.0528, 0.7957, 0.3893], ["O", 0.5337, 0.6712, 0.4916], ["O", 0.1918, 0.128, 0.8747], ["O", 0.4205, 0.8059, 0.6369], ["O", 0.4843, 0.738, 0.3877], ["B", 0.3969, 0.0151, 0.2341], ["B", 0.4372, 0.5584, 0.4768], ["O", 0.1031, 0.2471, 0.8445], ["O", 0.1154, 0.4059, 0.4517], ["O", 0.5706, 0.5213, 0.6322], ["O", 0.6047, 0.6477, 0.7391], ["B", 0.9565, 0.9645, 0.6889], ["O", 0.9761, 0.7741, 0.766], ["O", 0.1969, 0.3168, 0.5078], ["B", 0.1554, 0.8413, 0.4909], ["O", 0.6278, 0.09, 0.672], ["B", 0.26, 0.9885, 0.3304], ["O", 0.7242, 0.0597, 0.8631], ["O", 0.7084, 0.5497, 0.5671], ["B", 0.3314, 0.0384, 0.6211], ["B", 0.1791, 0.1325, 0.4201], ["B", 0.8049, 0.3566, 0.7515], ["O", 0.3575, 0.2747, 0.6182], ["O", 0.8002, 0.1388, 0.7237], ["O", 0.5128, 0.0022, 0.4954], ["O", 0.5743, 0.3499, 0.5986], ["O", 0.7143, 0.7382, 0.6266], ["O", 0.1855, 0.9262, 0.7476], ["B", 0.5194, 0.7844, 0.6356], ["B", 0.7173, 0.1678, 0.7039], ["O", 0.9014, 0.6779, 0.3322], ["O", 0.5355, 0.0044, 0.5977], ["O", 0.3123, 0.5879, 0.3456], ["O", 0.3456, 0.1072, 0.3177], ["O", 0.0246, 0.2645, 0.3882], ["O", 0.9092, 0.0456, 0.3717], ["B", 0.0607, 0.6154, 0.5024], ["B", 0.0365, 0.606, 0.849], ["O", 0.2595, 0.5815, 0.706], ["O", 0.8237, 0.4419, 0.565], ["B", 0.1459, 0.1624, 0.8365], ["B", 0.8749, 0.3751, 0.8346], ["B", 0.9146, 0.4184, 0.5467], ["O", 0.1159, 0.0632, 0.3808], ["O", 0.5238, 0.7845, 0.7386], ["O", 0.2074, 0.8483, 0.4475], ["O", 0.4263, 0.1095, 0.4563], ["O", 0.6176, 0.9621, 0.3781], ["O", 0.1373, 0.644, 0.3066], ["B", 0.162, 0.4709, 0.6889], ["B", 0.5752, 0.8535, 0.4029], ["B", 0.1027, 0.3373, 0.8205], ["O", 0.0051, 0.9064, 0.5669], ["O", 0.149, 0.1843, 0.6466], ["B", 0.9705, 0.7898, 0.3559], ["O", 0.1314, 0.1135, 0.5381], ["O", 0.74, 0.7056, 0.2945], ["O", 0.4476, 0.1438, 0.6205], ["O", 0.5251, 0.3242, 0.4389], ["O", 0.9718, 0.424, 0.4001], ["O", 0.3628, 0.278, 0.273], ["O", 0.1908, 0.1521, 0.7932], ["B", 0.7921, 0.8233, 0.2816], ["O", 0.7215, 0.2761, 0.7183], ["H", 0.6418, 0.4791, 0.2857], ["H", 0.3281, 0.6315, 0.2108], ["H", 0.7449, 0.9931, 0.2475], ["H", 0.0926, 0.2444, 0.2918], ["H", 0.9899, 0.9403, 0.8499], ["H", 0.1255, 0.8376, 0.8638], ["H", 0.8421, 0.2188, 0.8655], ["H", 0.3836, 0.3841, 0.8611]]}, "definitions": "The barrier for holes is the channel's valence edge less the insulator's, and that for electrons is the insulator's conduction edge less the channel's. By our own rule, the glass's valence edge passes over one filled level for every 20 anions, which in oxides usually puts it 0.2 to 0.7 eV under the highest, and with nitrogen can put it further. Its conduction edge passes over up to as many empty levels that are spread over fewer than ten atoms.", "run_times": ["r²SCAN and HSE06 on the channel in our DFT code, 2 runs (3 to 12 atoms): 17 to 235 s each on 16 vCPUs (AMD EPYC, Intel Xeon).", "melt, quench and vibrations of the glass with PET-MAD, 6 runs (130 atoms): 1,594 to 1,760 s each on 4 vCPUs (Intel Xeon).", "r²SCAN relaxation of the glass in our DFT code, 6 runs (130 atoms): 505 to 1,236 s each on 16 vCPUs (AMD EPYC, Intel Xeon).", "levels of the glass in our DFT code, once with HSE06 and twice with dielectric-dependent PBE0, 6 runs (130 atoms): 222 to 370 s each on 16 vCPUs (AMD EPYC, Intel Xeon).", "melt and quench of the film with PET-MAD, 16 runs (192 atoms): 2,546 to 3,431 s each on 4 vCPUs (AMD EPYC).", "relaxation of the sheet on the film with PET-MAD and D3, 16 runs (228 atoms): 662 to 949 s each on 4 vCPUs (AMD EPYC).", "r²SCAN+rVV10 relaxation of the stack in our DFT code, 16 runs (228 atoms): 92 to 253 s each on 16 vCPUs (AMD EPYC, Intel Xeon)."]}